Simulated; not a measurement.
{"material": "amorphous SiO₂/largely crystalline HfO₂ with an oxide layer of 75% Ce and 25% Sc", "family": "dipole layers between amorphous silica and largely crystalline hafnia", "design": {"dopant": "Ce", "codopant": "Sc", "share": 25}, "added_cations_1e14_per_cm2": {"Ce": 5.44, "Sc": 1.81}, "method": "Learned potentials made this structure. NEP89 quenched the two films, and PET-MAD relaxed them, and then, with every mass set to 25 u, melted the middle of the stack at 5000 K, held it at 3200 K for 4.5 ps, cooled it to 1400 K in 9 ps and then to 100 K, and relaxed it. r²SCAN at 500 eV (PAW, Γ point, dipole correction) then relaxed it for up to 12 steps, towards 0.12 eV/Å. Atoms tagged 0 stayed where the potentials put them, and those tagged 2 moved as one body. The undoped stacks' and crystalline oxides' values were calculated beforehand in the DFT code, with the same PAW files. A threshold shift is the vacuum step of a blank, which is the same stack with a layer of HfO₂, less this stack's.", "check_against_measurements": "This method missed its check: for six elements, differences between mean shifts were 0.32 V off, where 0.25 was allowed and predicting no change gives 0.44. That supports a large change's direction, and not its size. The other quantities are unchecked. No measured shift was compared for Ce. Measured with Sc alone, in other stacks: −0.05 V for a whole film of its oxide, with fixed charge taken out (Adachi et al., ECS Transactions 11(4), 157, 2007).", "limits": "There is no silicon channel, gate metal or fixed charge, and the layer was put at the interface by hand. The potentials have no explicit long-range electrostatics. PET-MAD's energies favour large dipoles more than r²SCAN's do, so it probably exaggerates differences between layers. The slab's free faces can set its gap. The melt's height is fixed by an assumed volume for each oxide, which the added thickness mostly repeats.", "note": "This is one small glass. Its step scatters from glass to glass by 0.6 to 1.2 V, depending on the layer, so only the mean of many is a prediction. A state's shares are as the DFT code divides it among the atoms, and another division would give other shares.", "zero_of_the_shifts": "The blank only adds HfO₂ to HfO₂, which should shift nothing, yet its vacuum step lies 0.26 ± 0.05 V from that of the stack with no layer, for an unknown cause. So the zero of these shifts is unsure by about that much, and those from the blank were mostly more negative than the measured ones.", "threshold_shift_of_all_cells_V": {"mean": -0.376, "standard_error": 0.057, "cells": 125, "mean_from_the_stack_with_no_layer": -0.111}, "left_out_of_the_mean_because": "the gap was under 0.2 eV", "r2SCAN": {"vacuum_step_hafnia_less_silica_eV": 0.726, "slab_gap_eV": 0.056, "highest_filled_state_shares": {"O": 0.96, "Si": 0.0, "Hf": 0.04, "Ce": 0.0, "Sc": 0.0}, "lowest_empty_state_shares": {"O": 0.04, "Si": 0.0, "Hf": 0.0, "Ce": 0.96, "Sc": 0.0}, "threshold_shift_V": -1.61, "largest_force_left_eV_per_angstrom": 0.081, "dopants": {"Ce": {"effective_coordination_number": 5.15, "oxygen_bond_angstrom": 2.25, "share_of_its_oxygens_on_Si": 0.46, "share_of_its_oxygens_on_Hf": 0.62}, "Sc": {"effective_coordination_number": 4.78, "oxygen_bond_angstrom": 2.052, "share_of_its_oxygens_on_Si": 0.6, "share_of_its_oxygens_on_Hf": 0.4}}, "Si_O_Si_bridges": 40, "oxygens_on_one_Si": 16, "O_O_bonds": 0}, "structure_from_the_learned_potentials": {"cell_angstrom": [10.5, 10.5, 29.0], "elements": "O Si O O O O Si O O O Si O O Si O O Si Si Si O O Si O O O Si Si O Si O O O Si O O Si Si O O Si O Si O Si O O O O Si Si O O Si O O Si O O Si O O O O O O O Si O O O Si O O O Hf O O O O O Hf O O Hf O O Hf O O O Hf O O O Hf O O O Hf O Hf O O O O O O O O O O O Hf O O Hf Hf Hf O O Hf O O Hf Hf Hf Hf Hf Hf Hf O O O Hf Hf Hf O O O O O O Hf O O Ce O O O O Ce Sc Ce O Ce O Sc O Ce O O O O Ce O O O", "tags": "01001000101100110111010010110011010010011000100000010010000101110110111111221222111211221221211221211122211212222211212222212122211111112111121211111111111111111111111", "positions_angstrom": [[7.891, 5.193, 6.213], [9.268, 1.246, 10.429], [6.822, 0.282, 7.943], [1.609, 0.13, 7.894], [1.95, 1.623, 10.085], [0.536, 1.276, 5.772], [8.693, 3.921, 6.877], [8.406, 7.182, 7.914], [5.201, 8.321, 12.028], [0.491, 7.145, 7.807], [8.137, 3.968, 9.893], [7.986, 2.173, 9.722], [2.058, 3.404, 5.263], [9.74, 7.282, 8.853], [10.031, 6.116, 9.894], [7.081, 8.789, 9.682], [4.563, 2.6, 8.152], [4.269, 9.061, 10.927], [0.901, 6.041, 10.762], [6.659, 4.327, 10.362], [5.439, 8.671, 7.646], [8.349, 8.891, 10.675], [3.94, 5.146, 5.124], [1.858, 6.798, 5.534], [2.13, 6.189, 9.763], [4.308, 0.776, 5.823], [5.0, 4.327, 10.44], [3.006, 9.697, 11.723], [6.03, 9.64, 8.797], [7.02, 7.79, 5.74], [3.798, 1.871, 12.839], [3.893, 3.244, 14.972], [7.302, 1.797, 8.209], [9.651, 8.638, 9.707], [4.41, 7.724, 5.379], [0.564, 7.515, 6.21], [2.702, 6.612, 16.131], [9.622, 7.086, 5.582], [4.414, 2.258, 5.074], [10.437, 3.613, 12.089], [8.542, 10.476, 11.043], [1.221, 1.483, 8.696], [6.127, 2.892, 8.25], [3.434, 6.524, 5.86], [4.493, 4.518, 11.953], [3.928, 3.719, 7.197], [5.436, 10.142, 5.466], [4.317, 1.161, 7.415], [8.194, 6.815, 6.334], [3.628, 3.622, 5.608], [8.135, 2.38, 6.925], [1.218, 2.815, 13.022], [0.884, 2.815, 6.192], [3.536, 6.479, 7.47], [10.126, 1.214, 9.076], [1.424, 10.497, 6.272], [8.848, 4.271, 8.438], [2.868, 0.084, 5.535], [5.616, 8.594, 6.03], [9.13, 4.178, 11.077], [0.703, 9.109, 5.953], [2.812, 0.729, 15.052], [1.116, 4.544, 11.373], [5.02, 10.204, 9.943], [10.112, 3.799, 6.104], [4.261, 3.028, 9.714], [3.528, 6.619, 9.089], [1.507, 2.741, 7.709], [4.697, 5.632, 9.556], [8.291, 7.909, 11.924], [4.006, 1.689, 14.414], [3.787, 8.065, 9.728], [1.939, 8.503, 19.585], [8.075, 0.981, 17.748], [10.115, 0.618, 22.396], [8.367, 10.002, 22.109], [6.22, 3.292, 16.591], [6.615, 9.68, 23.921], [8.366, 7.279, 21.917], [8.362, 2.029, 21.91], [10.444, 4.995, 16.866], [8.137, 8.472, 19.163], [5.311, 0.265, 17.551], [4.864, 8.533, 23.498], [10.177, 6.166, 20.274], [0.756, 10.476, 12.898], [1.364, 8.535, 23.502], [1.363, 4.756, 22.112], [5.26, 0.887, 15.023], [4.864, 10.003, 22.107], [8.364, 3.28, 23.496], [4.988, 8.59, 15.096], [8.365, 4.754, 22.11], [4.524, 4.284, 18.892], [8.489, 10.397, 19.303], [3.115, 1.988, 23.865], [3.119, 7.239, 23.874], [8.275, 8.31, 16.427], [6.614, 5.868, 22.401], [1.208, 1.915, 18.925], [1.375, 10.336, 19.548], [3.07, 2.962, 17.416], [4.862, 4.755, 22.11], [6.611, 7.24, 23.869], [6.613, 1.988, 23.863], [3.032, 5.818, 20.251], [1.55, 5.526, 15.635], [4.86, 7.28, 21.914], [3.123, 6.735, 13.178], [4.862, 2.029, 21.91], [10.111, 1.986, 23.868], [1.364, 10.004, 22.109], [3.114, 0.618, 22.395], [1.361, 7.282, 21.919], [3.215, 0.623, 20.225], [6.717, 1.422, 16.409], [8.366, 8.532, 23.5], [4.807, 6.378, 19.282], [3.113, 9.681, 23.922], [1.361, 2.031, 21.912], [4.863, 3.28, 23.495], [10.116, 9.679, 23.925], [10.112, 7.237, 23.878], [1.406, 6.675, 19.323], [10.114, 5.87, 22.403], [7.457, 6.538, 16.386], [1.362, 3.282, 23.498], [6.616, 0.617, 22.394], [3.113, 5.87, 22.402], [10.198, 8.7, 16.478], [10.374, 9.896, 18.101], [6.843, 6.476, 14.357], [6.644, 0.302, 20.18], [8.351, 6.657, 19.71], [4.89, 10.247, 19.441], [4.579, 4.293, 16.852], [6.613, 4.428, 23.923], [6.556, 5.98, 20.229], [2.578, 10.402, 17.691], [1.1, 4.654, 18.543], [8.583, 5.654, 17.937], [10.113, 4.427, 23.926], [5.067, 7.285, 13.747], [3.112, 4.428, 23.925], [9.089, 5.723, 15.48], [2.614, 3.388, 19.578], [9.919, 2.023, 11.663], [10.09, 0.391, 20.358], [5.778, 6.058, 17.436], [0.641, 7.016, 12.025], [9.879, 1.576, 14.269], [2.178, 1.131, 11.953], [1.585, 8.623, 13.379], [0.097, 0.057, 15.561], [1.464, 1.541, 16.846], [4.033, 5.861, 15.379], [3.963, 9.876, 16.19], [0.37, 7.065, 17.514], [9.056, 6.439, 13.389], [7.982, 1.42, 14.814], [10.281, 7.983, 14.427], [0.003, 3.063, 16.128], [3.077, 6.449, 17.713], [2.886, 4.545, 13.42], [9.738, 4.268, 13.403], [2.365, 8.158, 15.686], [4.863, 8.359, 19.131]]}, "structure_after_r2SCAN": {"cell_angstrom": [10.5, 10.5, 29.0], "elements": "O Si O O O O Si O O O Si O O Si O O Si Si Si O O Si O O O Si Si O Si O O O Si O O Si Si O O Si O Si O Si O O O O Si Si O O Si O O Si O O Si O O O O O O O Si O O O Si O O O Hf O O O O O Hf O O Hf O O Hf O O O Hf O O O Hf O O O Hf O Hf O O O O O O O O O O O Hf O O Hf Hf Hf O O Hf O O Hf Hf Hf Hf Hf Hf Hf O O O Hf Hf Hf O O O O O O Hf O O Ce O O O O Ce Sc Ce O Ce O Sc O Ce O O O O Ce O O O", "tags": "01001000101100110111010010110011010010011000100000010010000101110110111111221222111211221221211221211122211212222211212222212122211111112111121211111111111111111111111", "positions_angstrom": [[7.891, 5.193, 6.213], [9.263, 1.21, 10.412], [6.822, 0.282, 7.943], [1.609, 0.13, 7.894], [1.982, 1.59, 10.062], [0.536, 1.276, 5.772], [8.693, 3.921, 6.877], [8.406, 7.182, 7.914], [5.321, 8.163, 11.942], [0.491, 7.145, 7.807], [8.16, 3.95, 9.904], [7.988, 2.158, 9.72], [2.058, 3.404, 5.263], [9.74, 7.282, 8.853], [10.028, 6.104, 9.887], [7.093, 8.774, 9.659], [4.563, 2.6, 8.152], [4.364, 8.952, 10.915], [0.933, 5.928, 10.689], [6.687, 4.312, 10.382], [5.439, 8.671, 7.646], [8.354, 8.862, 10.666], [3.94, 5.146, 5.124], [1.858, 6.798, 5.534], [2.144, 6.162, 9.696], [4.308, 0.776, 5.823], [5.025, 4.293, 10.453], [3.11, 9.555, 11.738], [6.03, 9.64, 8.797], [7.02, 7.79, 5.74], [4.056, 1.674, 12.696], [4.06, 3.161, 14.796], [7.302, 1.797, 8.209], [9.664, 8.647, 9.688], [4.41, 7.724, 5.379], [0.564, 7.515, 6.21], [2.877, 6.415, 16.029], [9.622, 7.086, 5.582], [4.414, 2.258, 5.074], [10.567, 3.5, 12.001], [8.528, 10.453, 11.032], [1.221, 1.483, 8.696], [6.127, 2.892, 8.25], [3.434, 6.524, 5.86], [4.531, 4.511, 11.967], [3.928, 3.719, 7.197], [5.436, 10.142, 5.466], [4.317, 1.161, 7.415], [8.194, 6.815, 6.334], [3.628, 3.622, 5.608], [8.135, 2.38, 6.925], [1.381, 2.673, 12.859], [0.884, 2.815, 6.192], [3.536, 6.479, 7.47], [10.125, 1.222, 9.064], [1.424, 10.497, 6.272], [8.848, 4.271, 8.438], [2.868, 0.084, 5.535], [5.616, 8.594, 6.03], [9.158, 4.124, 11.096], [0.703, 9.109, 5.953], [2.989, 0.642, 14.899], [1.171, 4.384, 11.15], [5.035, 10.167, 9.965], [10.112, 3.799, 6.104], [4.276, 2.998, 9.724], [3.562, 6.572, 9.075], [1.507, 2.741, 7.709], [4.721, 5.572, 9.53], [8.348, 7.86, 11.894], [4.203, 1.595, 14.283], [3.839, 8.014, 9.699], [2.218, 8.186, 19.346], [8.408, 0.822, 17.638], [10.491, 0.244, 22.258], [8.744, 9.628, 21.971], [6.452, 3.099, 16.455], [6.992, 9.306, 23.783], [8.742, 6.904, 21.779], [8.739, 1.654, 21.772], [10.636, 4.742, 16.775], [8.598, 8.207, 19.049], [5.67, 0.006, 17.446], [5.241, 8.158, 23.36], [10.522, 5.794, 20.143], [0.875, 10.384, 12.76], [1.74, 8.16, 23.364], [1.74, 4.381, 21.974], [5.442, 0.823, 14.974], [5.24, 9.628, 21.968], [8.74, 2.905, 23.358], [5.049, 8.484, 14.897], [8.741, 4.379, 21.971], [4.844, 4.008, 18.74], [8.858, 10.159, 19.156], [3.492, 1.613, 23.727], [3.495, 6.864, 23.736], [8.572, 8.079, 16.343], [6.991, 5.493, 22.262], [1.54, 1.637, 18.866], [1.747, 10.037, 19.421], [3.346, 2.712, 17.27], [5.238, 4.38, 21.972], [6.988, 6.865, 23.731], [6.99, 1.613, 23.725], [3.366, 5.488, 20.116], [1.761, 5.304, 15.468], [5.237, 6.905, 21.776], [3.206, 6.692, 13.126], [5.238, 1.654, 21.771], [10.487, 1.612, 23.73], [1.74, 9.629, 21.971], [3.49, 0.244, 22.256], [1.737, 6.907, 21.781], [3.585, 0.267, 20.079], [7.003, 1.238, 16.335], [8.742, 8.157, 23.362], [5.172, 6.074, 19.228], [3.489, 9.306, 23.784], [1.737, 1.656, 21.774], [5.239, 2.905, 23.357], [10.492, 9.304, 23.787], [10.488, 6.862, 23.74], [1.734, 6.337, 19.215], [10.49, 5.495, 22.265], [7.718, 6.328, 16.326], [1.739, 2.907, 23.36], [6.992, 0.242, 22.256], [3.489, 5.495, 22.264], [10.521, 8.432, 16.407], [10.722, 9.73, 17.914], [7.029, 6.355, 14.302], [7.026, -0.028, 20.05], [8.721, 6.394, 19.636], [5.279, 9.922, 19.347], [4.805, 4.101, 16.712], [6.99, 4.053, 23.785], [6.93, 5.665, 20.088], [2.874, 10.195, 17.53], [1.37, 4.346, 18.35], [8.855, 5.387, 17.818], [10.49, 4.052, 23.787], [5.223, 7.103, 13.665], [3.489, 4.053, 23.787], [9.289, 5.509, 15.356], [2.954, 3.087, 19.454], [9.926, 1.962, 11.648], [10.461, 0.047, 20.222], [6.013, 5.83, 17.302], [0.755, 6.822, 12.018], [10.117, 1.281, 14.14], [2.379, 1.018, 11.881], [1.731, 8.494, 13.356], [0.399, -0.245, 15.376], [1.651, 1.306, 16.765], [4.216, 5.75, 15.206], [4.253, 9.847, 16.078], [0.623, 6.762, 17.411], [9.18, 6.309, 13.319], [8.211, 1.147, 14.706], [10.449, 7.793, 14.323], [0.226, 2.818, 15.955], [3.32, 6.121, 17.563], [2.864, 4.506, 13.422], [10.06, 4.254, 13.334], [2.412, 7.94, 15.633], [5.22, 8.045, 19.007]]}, "run_times": ["melt and quench of 2 cells with the learned potential PET-MAD, 64 runs (167 atoms): 2,553 to 7,236 s each on 4 vCPUs (AMD EPYC, Intel Xeon).", "r²SCAN relaxation, 128 runs (167 atoms): 514 to 8,829 s each on 16 vCPUs (AMD EPYC, Intel Xeon).", "HSE06 single point, 4 runs (167 atoms): 463 to 1,348 s each on 16 vCPUs (AMD EPYC, Intel Xeon)."]}